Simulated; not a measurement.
{"film": "amorphous In–Ga oxide (In:Ga = 2:1)", "defect": "two H in an oxygen vacancy", "method": "Plane-wave PAW DFT in VASP 6.6.1, with the potentials In_d, Ga_d_GW, Zn, O and H, at 450 eV, in a periodic amorphous cell of about 72 metal atoms, made self-consistent at the one k-point (¼, ¼, ¼). Each run begins with a rough one in PBEsol, which in a charged cell gives a BRMIX warning, as it starts from neutral atoms. Every run is a single point at a structure that r²SCAN relaxed in our DFT code, in a cell that a learned potential had quenched. A defect's structure is a minimum from a search about one site. It needn't be the lowest there, nor its charge the stable one. The cell has one defect for about 100 O, and a uniform background cancels any charge. Its O are matched to the perfect film's by the least movement, which also names any vacant site, and a distance from the defect is from the nearest of that site and its H. r²SCAN and LAK are meta-GGAs, and HSE06 is a screened hybrid. A quadrupole coupling, as NMR sees it, is C_Q = eQV_zz/h, where V_zz is the largest principal value in size of the electric field gradient at the nucleus, with the atoms at rest and no spin. η is that tensor's asymmetry, from 0 to 1, and near 1 the sign of C_Q means little. Q is 2.85783 for ²H, −25.58 for ¹⁷O, 772 for ¹¹⁵In, 107 for ⁷¹Ga and 122 for ⁶⁷Zn, in mb (Pyykkö, Mol. Phys. 116, 1328, 2018), the last good to 8%. The cores are frozen, so their polarisation is left out. The atoms described are any H, any hydroxyl's O, the nearest metal to any H on metal and, where electrons are trapped, the nearby metal or pair of metals whose spheres gain most s electrons in r²SCAN. Beside an H, those must also match the metals that hold the electrons in our DFT code. If that leaves no O or no metal, the most changed one is added, which is that within 4 Å whose 1s level the defect moves most, up or down. In, Ga and Zn count as bonded to O within 2.65, 2.35 and 2.5 Å, and to H within 2.45, 2.2 and 2.25, and H to O within 1.3.", "film's_making": "The film is modelled by 8 cubic, periodic and stoichiometric cells of 180 atoms, with no surface and no hydrogen of their own. A learned potential cooled each from a melt, at 10 K/ps from 1,900 to 700 K, at no pressure. r²SCAN relaxed the cells to zero pressure, though a cube keeps a shear stress of about 1 GPa, and aged them: it put a vacancy (neutral, and +2) or a proton at each O, or a hydride beside each metal atom, relaxed, undid that and relaxed again, and kept any form that was over 0.04 eV lower with no O–O or metal–metal bond. A wider search can still find lower ones. A sputtered or ALD film isn't made so, and its structure may differ.", "known_errors": "Against PySCF's r²SCAN with all electrons in 11 small molecules, the gradients at In, Ga and Zn were on average 10 to 12% too small with the usual potentials, and 2 to 4% with semicore ones, which free the next s and p shells. With either they were about 4% too small at O, and 3% too large at H. In four cells of amorphous InGaZnO₄, semicore potentials raised In's by 10%, Ga's by 9% and Zn's by 4%. No value here is corrected for that. In five defects' cells with the usual potentials, a cutoff of 600 eV or four k-points moved an element's in r²SCAN by under 1% on average. No larger cell was tried, and no second code has repeated a film.", "lab_check": "Against seven measured couplings of Zn, Ga and O in crystalline oxides and hydroxides, r²SCAN's median miss was 20%, which misses our bar of 15%, LAK's 20% and HSE06's 18%. r²SCAN's were 20 to 26% too small at three Ga, 43% at the one Zn, and up to 17% too large at three O. With semicore potentials, which we tried afterwards, its median miss was 18%. We found none at In or H, or in a film.", "series": "Quadrupole couplings: pairs of H in oxygen vacancies in amorphous In–Ga oxide (In:Ga = 2:1)", "cell": {"name": "cell 7, site 164", "atoms_with_no_defect": "In48 Ga24 O108", "side_Å": 13.21, "film's_density_g/cm³": 6.44}, "charge": "+2", "hydrogen_is": "one H on metal and a hydroxyl", "metals_about_the_vacant_site_in_the_perfect_film": "InGa2", "atoms_within_4_Å_of_the_defect_or_described_below,_by_their_numbers_in_this_cell,_xyz_in_Å": "the vacant site: -0.22 -0.32 0.09; H 179: 0.00 0.00 0.00; H 180: 1.50 0.88 1.85; O 153: 0.89 1.37 2.43; Ga 62: 0.61 1.17 -0.87; O 129: 3.52 1.12 2.32; Ga 58: 0.83 -2.08 0.57; O 83: -0.13 -1.59 2.07; In 28: -1.11 0.57 2.15; In 7: 2.35 1.59 4.05; O 101: 2.40 -1.17 0.69; O 98: 1.81 2.49 -0.22; In 13: 0.94 3.45 1.54; O 117: 1.94 0.16 -1.81; O 114: -0.97 2.39 0.75; O 128: -2.79 0.01 0.98; O 92: 0.51 -2.62 -1.23; In 42: 3.53 -1.15 2.42; O 155: 2.45 -0.73 4.15; In 1: -1.73 -2.15 -1.71; O 75: -0.35 2.02 -2.18; O 148: -0.72 -0.87 -2.97; In 39: 4.03 2.52 0.81; O 132: -2.04 -3.11 0.21; Ga 64: 3.32 -0.60 -0.79; O 107: 1.78 3.74 3.84; In 15: 0.57 -1.69 4.22; O 164: -1.10 -0.34 4.19; O 87: 2.97 4.27 1.48; In 26: 1.24 -1.77 -3.09; O 156: 4.74 0.27 -0.08; In 23: -1.82 3.19 -1.23; In 29: -3.59 -1.89 1.19; O 113: 1.01 -3.86 1.10; O 134: -3.21 1.63 -1.51; O 85: -3.65 -1.24 -1.71", "nuclei": [{"nucleus": "²H of atom 179", "is": "an H on metal", "neighbours_(and_how_many_O_each_metal_has)": "Ga at 1.59 Å (3 O); nearest O at 2.61 and 2.66 Å", "C_Q_MHz": {"r²SCAN": 0.071, "LAK": 0.074, "HSE06": 0.072}, "η": {"r²SCAN": 0.16, "LAK": 0.17, "HSE06": 0.16}}, {"nucleus": "²H of atom 180", "is": "a hydroxyl's H", "neighbours_(and_how_many_O_each_metal_has)": "nearest O at 0.974 and 2.08 Å; its O has In at 2.17 Å (6 O), In at 2.20 Å (6 O), In at 2.27 Å (6 O)", "C_Q_MHz": {"r²SCAN": 0.271, "LAK": 0.271, "HSE06": 0.273}, "η": {"r²SCAN": 0.01, "LAK": 0.01, "HSE06": 0.01}}, {"nucleus": "¹⁷O of atom 153", "is": "a hydroxyl's O", "neighbours_(and_how_many_O_each_metal_has)": "In at 2.17 Å (6 O), In at 2.20 Å (6 O), In at 2.27 Å (6 O); H at 0.974 Å", "from_the_defect_Å": 0.97, "in_the_perfect_film": "In at 2.06 Å (6 O), In at 2.06 Å (7 O), In at 2.08 Å (6 O)", "moved_from_there_Å": 0.17, "in_the_perfect_film_in_r²SCAN": {"C_Q_MHz": 5.7, "η": 0.27}, "C_Q_MHz": {"r²SCAN": -5.56, "LAK": -5.97, "HSE06": -5.45}, "η": {"r²SCAN": 0.39, "LAK": 0.33, "HSE06": 0.41}}, {"nucleus": "⁷¹Ga of atom 62", "is": "the nearest metal to an H on metal", "neighbours": "O at 1.83, 1.90 and 1.92 Å; H at 1.59 Å; nearest metal In at 3.18 Å", "from_the_defect_Å": 1.59, "in_the_perfect_film": "O at 1.86, 1.86, 1.92, 1.97 and 2.35 Å; nearest metal In at 3.15 Å", "moved_from_there_Å": 0.14, "in_the_perfect_film_in_r²SCAN": {"C_Q_MHz": 19.5, "η": 0.87}, "C_Q_MHz": {"r²SCAN": -20.5, "LAK": -20.5, "HSE06": -21.0}, "η": {"r²SCAN": 0.97, "LAK": 0.99, "HSE06": 0.98}}], "other_atoms_within_4_Å": {"columns": "the atom (and its neighbours), its distance from the defect in Å, C_Q in MHz in the perfect film in r²SCAN, the same here in r²SCAN, LAK and HSE06, and η here in r²SCAN", "rows": ["O 129 (In3Ga) 2.08 -2.72 -2.36 -2.22 -2.49 0.10", "Ga 58 (4 O, was 5 O) 2.11 8.9 19.2 19.4 19.9 0.35", "O 83 (In3Ga) 2.35 3.18 3.48 3.30 3.63 0.82", "In 28 (6 O, was 7 O) 2.41 -163 -110 -109 -114 0.31", "In 7 (6 O) 2.46 264 -222 -221 -234 0.58", "O 101 (InGa2) 2.52 5.72 5.08 4.70 5.32 0.05", "O 98 (In3Ga) 2.64 2.05 1.76 1.66 1.81 0.90", "In 13 (6 O) 2.65 172 254 252 266 0.66", "O 117 (InGa3) 2.66 2.39 2.18 2.08 2.25 0.57", "O 114 (In4, was In4Ga) 2.68 2.13 -1.28 -1.24 -1.37 0.93", "O 128 (In2Ga, was In3Ga) 2.74 3.23 5.21 4.85 5.44 0.53", "O 92 (In3Ga) 2.76 -2.04 -2.89 -2.80 -2.94 0.51", "In 42 (5 O) 2.93 172 163 162 171 0.79", "O 155 (In4) 2.96 2.00 2.04 1.90 2.16 0.40", "In 1 (5 O) 2.98 252 -257 -253 -272 0.85", "O 75 (In2Ga) 3.00 4.24 4.31 4.05 4.50 0.57", "O 148 (In3) 3.15 4.68 5.56 5.14 5.83 0.70", "In 39 (6 O) 3.19 245 263 261 279 0.97", "O 132 (In4) 3.33 -2.14 -2.35 -2.21 -2.44 0.76", "Ga 64 (4 O) 3.46 14.3 -17.6 -17.8 -18.5 0.86", "O 107 (In3Ga) 3.49 2.82 2.32 2.12 2.47 0.60", "In 15 (5 O) 3.63 220 -165 -164 -175 0.86", "O 164 (In3Ga) 3.70 -2.31 1.89 1.83 1.96 0.86", "O 87 (In4) 3.71 1.58 1.71 1.60 1.83 0.38", "In 26 (6 O) 3.77 221 191 188 202 0.88", "O 156 (In3Ga) 3.82 -3.43 -3.66 -3.55 -3.72 0.62", "In 23 (6 O) 3.87 -141 198 197 208 0.76", "In 29 (5 O) 3.88 181 131 129 137 0.72", "O 113 (In3Ga) 3.88 -2.79 -2.20 -2.04 -2.32 0.82", "O 134 (In2Ga) 3.91 5.48 5.65 5.15 5.95 0.22", "O 85 (In3) 3.99 3.88 4.34 4.07 4.54 0.35"]}, "run_times": ["r²SCAN ground state, with core levels and field gradients, in VASP, 2 runs (180 to 181 atoms): 745 to 808 s each on 16 vCPUs (AMD EPYC).", "LAK ground state, with core levels and field gradients, in VASP (181 atoms): 977 s on 16 vCPUs (Intel Xeon).", "HSE06 ground state, with core levels and field gradients, in VASP (181 atoms): 2,686 s on 16 vCPUs (AMD EPYC)."]}